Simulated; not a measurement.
{"formula": "ZnInAlS4", "space_group": "I-4", "property": "spin–orbit splittings at the band edges", "method": {"name": "r²SCAN with spin–orbit coupling", "program": "dft", "known_error": "In our tests on 11 semiconductors with no atom heavier than tellurium, r²SCAN's split-off energies were typically 5% under the measured ones (in Carrier and Wei, arXiv:cond-mat/0403409), while its gaps are usually too narrow, and its spin splittings have had only one test against measurement (Sakano et al., arXiv:1205.3005)."}, "notes": ["The bands, and so the gap, were made self-consistent with spin–orbit coupling, with no atom moved.", "The remaining notes are on the crystal's structure and ground state.", "The gap in r²SCAN is typically 20 to 30% too narrow, by our tests."], "values": {"r²SCAN_gap_without_the_coupling_eV": 2.58, "r²SCAN_gap_with_the_coupling_eV": 2.56, "valence_top_at": "Γ", "conduction_bottom_at": "Γ", "valence_split_off_energy_eV": 0.064, "valence_spin_splitting_meV": 0, "valence_spin_splitting_coefficient_α_eV_Å": "under 0.05", "conduction_spin_splitting_meV": 0, "conduction_spin_splitting_coefficient_α_eV_Å": "under 0.05"}, "structure": {"cell": {"a": 5.389, "c": 10.817}, "sites": [["Zn", "2a", 0, 0, 0], ["In", "2c", 0, 0.5, 0.25], ["Al", "2d", 0, 0.5, 0.75], ["S", "8g", 0.2275, 0.2624, 0.6196]], "relaxed_in": "r²SCAN", "starting_structure": "a calculated one from the Alexandria database"}, "ground_state": {"method": "r²SCAN", "program": "dft", "energy_above_hull_meV_per_atom": 9, "magnetic_order": "none"}, "notes_on_the_results": {"notes": ["Without the coupling, the valence edge at Γ has three levels within 120 meV. With it, the second pair of levels there lies 33 meV lower than the first, and the third 150 meV lower. That fits one threefold level which the crystal field has split, with a split-off energy of 64 meV, though the levels' orbitals weren't examined.", "Without the coupling, the conduction edge isn't a threefold level that lies clear of the other bands, so it gets no split-off energy.", "Spins at the valence edge: the band's two branches lie within 1 meV of each other. Near Γ they have no splitting that is linear in k, or one with a coefficient under 0.05 eV Å. The fit gives about 0.005, which is too small to be resolved here.", "Spins at the conduction edge: the band's two branches lie within 1 meV of each other. Near Γ they have no splitting that is linear in k, or one with a coefficient under 0.05 eV Å. The fit gives about 0.012, which is too small to be resolved here."]}, "run_times": {"this_property": ["r²SCAN+SOC single point with band energies (7 atoms, 75 k-points, with a search for the band edges over many further k-points): 15 s on 16 vCPUs (AMD EPYC)."]}}